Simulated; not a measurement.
{"series": "Knocking F, kicked with any ligands of its own, off Si(111), with one H on each top Si atom, along the normal, after a modification (1 in the cell, or 0.9 per nm²)", "what_changes": "the modifier, and with it the site", "about": "These values are gathered from the members' own records, and the series may have further members that aren't given here. A pair of members is compared in the methods that have both. The methods disagree on it if two put it in opposite orders, each by more than any stated margin, and it's otherwise too close to tell if one is within that margin. Signs are counted likewise. A percentage is null where the mean size is within the margin. Agreement between methods doesn't show that they're right.", "quantities": [{"quantity": "the least kick that takes it off, in eV", "methods_and_checks": ["Molecular dynamics in r²SCAN in VASP, on few k-points, with each threshold found to within 3%. Where surfaces are compared, each has one site, chosen for its few bonds to the host, and beside a foreign atom if any is. It needn't be the easiest site. A group's atoms all get the same velocity, and the threshold for a recoil of just one of them could be quite different. A sample was searched again in other functionals. Three thresholds in r²SCAN were checked against electron-beam damage. A threshold's largest part is the energy to free an atom, which was checked by 24 elements' cohesive energies, without zero-point or spin–orbit terms. In r²SCAN those are a mean of 0.36 eV (6%) off, and the differences between elements 0.51 eV (25%), of which 94% have the right sign. The three thresholds meet the marks that were set beforehand, but those differences miss theirs, of 20%, so a comparison between elemental solids is rough."], "members": [{"member": "H replaced by F: F from atom 70, with 1 bond to Si", "r²SCAN": 6.5}, {"member": "added HF: F from atom 69, with 1 bond to Si", "r²SCAN": 6.54}]}, {"quantity": "the frozen removal energy, in eV", "methods_and_checks": ["In VASP, on few k-points. The energy to take the kicked atoms far away with every atom frozen, theirs and the slab's, as single points on the r²SCAN structure. The slab and the free atoms are each neutral, and each the lowest that a few starting spins led to. The other methods start from r²SCAN's electronic states, and only rVV10 has long-range dispersion. Nothing relaxes, so it's more than a desorption energy. It can't be measured."], "members": [{"member": "H replaced by F: F from atom 70, with 1 bond to Si", "r²SCAN": 5.82, "r²SCAN+rVV10": 5.86, "PBEsol": 6.18, "RPBE": 5.6, "HSE06": 5.71}, {"member": "added HF: F from atom 69, with 1 bond to Si", "r²SCAN": 5.83, "r²SCAN+rVV10": 5.87, "PBEsol": 6.2, "RPBE": 5.58, "HSE06": 5.71}], "agreement": {"margin": 0.1, "all methods": {"on_each_member's_sign": {"agree": 2, "disagree": 0}, "on_each_pair's_order": {"agree": 0, "disagree": 0, "too_close_to_tell": 1}}, "r²SCAN+rVV10 against r²SCAN": {"on_each_member's_sign": {"agree": 2, "disagree": 0}, "on_each_pair's_order": {"agree": 0, "disagree": 0, "too_close_to_tell": 1}, "mean_difference": 0.04, "mean_absolute_difference_as_percent_of_the_mean_size": 0.7, "mean_absolute_difference_in_changes_between_members_as_percent_of_their_mean_size": null}, "PBEsol against r²SCAN": {"on_each_member's_sign": {"agree": 2, "disagree": 0}, "on_each_pair's_order": {"agree": 0, "disagree": 0, "too_close_to_tell": 1}, "mean_difference": 0.365, "mean_absolute_difference_as_percent_of_the_mean_size": 6.3, "mean_absolute_difference_in_changes_between_members_as_percent_of_their_mean_size": null}, "RPBE against r²SCAN": {"on_each_member's_sign": {"agree": 2, "disagree": 0}, "on_each_pair's_order": {"agree": 0, "disagree": 0, "too_close_to_tell": 1}, "mean_difference": -0.235, "mean_absolute_difference_as_percent_of_the_mean_size": 4.0, "mean_absolute_difference_in_changes_between_members_as_percent_of_their_mean_size": null}, "HSE06 against r²SCAN": {"on_each_member's_sign": {"agree": 2, "disagree": 0}, "on_each_pair's_order": {"agree": 0, "disagree": 0, "too_close_to_tell": 1}, "mean_difference": -0.115, "mean_absolute_difference_as_percent_of_the_mean_size": 2.0, "mean_absolute_difference_in_changes_between_members_as_percent_of_their_mean_size": null}}}]}